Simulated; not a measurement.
{"film": "amorphous Ga–Zn oxide (Ga:Zn = 1:5)", "defect": "one added H", "method": "Plane-wave PAW DFT in VASP 6.6.1, with the potentials In_d, Ga_d_GW, Zn, O and H, at 450 eV, in a periodic amorphous cell of about 72 metal atoms, made self-consistent at the one k-point (¼, ¼, ¼). Each run begins with a rough one in PBEsol, which in a charged cell gives a BRMIX warning, as it starts from neutral atoms. Every run is a single point at a structure that r²SCAN relaxed in our DFT code, in a cell that a learned potential had quenched. A defect's structure is a minimum from a search about one site. It needn't be the lowest there, nor its charge the stable one. The cell has one defect for about 100 O, and a uniform background cancels any charge. Its O are matched to the perfect film's by the least movement, which also names any vacant site, and a distance from the defect is from the nearest of that site and its H. r²SCAN and LAK are meta-GGAs, and HSE06 is a screened hybrid. A shift is a core electron's binding energy, as XPS sees it, less its element's mean in the perfect cell. An initial-state shift has no hole, and is that of the depth of r²SCAN's 1s level, for the metals too. A shift with the hole comes from the cost in total energy of taking an electron from one atom's O 1s, In 3d, Ga 2p or Zn 2p shell and out of the cell, while the valence electrons relax, without spin, and the atoms and the other core electrons are held. That cost less the 1s level's depth is set against its mean over eight O, or two atoms of that metal, drawn at random from the perfect cell, and the difference is added to the initial-state shift. A defect's cell is aligned with the perfect one on the levels of the half of the atoms that lie furthest from the defect. The atoms described are any hydroxyl's O, the nearest metal to any H on metal and, where electrons are trapped, the nearby metal or pair of metals whose spheres gain most s electrons in r²SCAN. Beside an H, those must also match the metals that hold the electrons in our DFT code. If that leaves no O or no metal, the most changed one is added, which is that within 4 Å whose 1s level the defect moves most, up or down. In, Ga and Zn count as bonded to O within 2.65, 2.35 and 2.5 Å, and to H within 2.45, 2.2 and 2.25, and H to O within 1.3.", "film's_making": "The film is modelled by 7 cubic, periodic and stoichiometric cells of 150 atoms, with no surface and no hydrogen of their own. A learned potential cooled each from a melt, at 30 K/ps from 1,900 to 700 K, at no pressure. Most compositions were cooled more slowly, but those like this one then tend to crystallise. 1 more of this film's cells was dropped for beginning to crystallise. r²SCAN relaxed the cells to zero pressure, though a cube keeps a shear stress of about 1 GPa, and aged them: it put a vacancy (neutral, and +2) or a proton at each O, or a hydride beside each metal atom, relaxed, undid that and relaxed again, and kept any form that was over 0.04 eV lower with no O–O or metal–metal bond. A wider search can still find lower ones. A sputtered or ALD film isn't made so, and its structure may differ.", "known_errors": "An initial-state shift can have the wrong sign beside a defect: in our first 450 or so defects, r²SCAN's hole added 0.4 to 1.0 eV at a hydroxyl, and took 0.3 to 1.0 eV from a metal with trapped electrons, 0.2 ± 0.1 from a hydride's metal and 0.1 ± 0.2 from an O beside a vacancy. Beside a charged defect that was alone, with no free carriers, the shifts would be roughly 0.2 eV higher for each positive charge and lower for each negative one, which can be 100% of them, and that isn't added. The few drawn atoms leave the zero of the shifts with a hole unsure by about 0.04 eV, or 8% of a shift of 0.5 eV. In five defects' cells, a cutoff of 600 eV or four k-points moved r²SCAN's shifts by at most 0.01 eV, or 2% of their mean size. Between gases, such shifts were within about 5% of those of PySCF with all electrons, though each metal had only two or three gases. No larger cell was tried, and no second code has repeated a film.", "lab_check": "Against hydroxyls' measured O 1s shifts in eight crystalline hydroxides and oxyhydroxides, r²SCAN's were 14% (0.16 eV) off on average, mostly too small, which passes our bar of 25%. LAK's and HSE06's were 12% off. In amorphous InGaZnO₄, ZnGa₂O₄ and ZnAl₂O₄, seven separations of O 1s from a metal's line, less the same in that metal's own oxide, were 92% (0.23 eV) off in r²SCAN, which misses that bar, though the sources themselves scatter by 0.1 to 0.3 eV. The shifts of metal–metal bonds in GaSe and InSe had the right sign and were 33% too small, but are too few for a test. No shift at a vacancy or a hydride was checked.", "series": "XPS shifts: added H atoms in amorphous Ga–Zn oxide (Ga:Zn = 1:5)", "cell": {"name": "cell 7, site 147", "atoms_with_no_defect": "Ga12 Zn60 O78", "side_Å": 12.29, "film's_density_g/cm³": 5.27}, "charge": "−1", "hydrogen_is": "a hydroxyl", "atoms_within_4_Å_of_the_defect_or_described_below,_by_their_numbers_in_this_cell,_xyz_in_Å": "H 150: 0.00 0.00 0.00; O 147: 0.94 0.20 -0.18; Zn 46: -1.64 0.64 1.40; O 128: -1.46 -1.44 1.20; Zn 68: 1.65 0.39 1.68; Zn 35: 1.47 -1.24 -1.48; Zn 61: 0.81 1.97 -1.18; O 93: -0.07 1.17 2.51; Zn 38: -1.45 -2.35 -0.51; Zn 55: -2.33 1.85 -0.59; Zn 34: -1.40 0.22 -2.72; O 101: -0.93 2.04 -2.10; O 112: 0.29 -2.77 -1.33; O 148: 0.43 -0.54 -3.07; O 142: 1.22 -1.14 2.82; Zn 64: -0.21 -2.39 2.34; O 106: -2.42 -1.39 -1.99; O 73: 2.21 1.72 -2.52; O 135: 0.80 3.69 -0.31; O 109: 3.00 1.75 1.58", "about_this_form": ["In r²SCAN this form's highest filled level lies over the conduction edge or within 0.3 eV of it, so in a larger cell the band may take its electrons.", "Its H is bonded as at charge +1, and metals nearby trap the two further electrons. Except in Ga-rich films with no In, such forms nearly always lie over their site's form at +1 in HSE06, even with the Fermi level at the conduction edge.", "The film doesn't go back once this defect is undone, so its changes include a lasting rearrangement."], "atoms": [{"line": "O 1s of atom 147", "is": "a hydroxyl's O", "neighbours_(and_how_many_O_each_metal_has)": "Zn at 2.00 Å (4 O), Zn at 2.01 Å (4 O), Zn at 2.04 Å (4 O); H at 0.975 Å", "from_the_defect_Å": 0.98, "in_the_perfect_film": "Zn at 1.96 Å (4 O), Zn at 2.00 Å (4 O), Zn at 2.02 Å (4 O), Zn at 2.03 Å (4 O)", "moved_from_there_Å": 0.37, "initial-state_shift_in_r²SCAN_eV": 1.2, "of_which_the_change_from_the_perfect_film_eV": 0.97, "shift_with_the_hole_eV": {"r²SCAN": 1.76, "LAK": 1.88, "HSE06": 1.78}}, {"line": "Zn 2p of atom 46", "is": "a metal with a share of the trapped electrons", "neighbours": "O at 2.00, 2.00 and 2.09 Å; nearest metal Zn at 2.43 Å", "from_the_defect_Å": 2.25, "in_the_perfect_film": "O at 1.97, 1.97, 2.02 and 2.02 Å; nearest metal Zn at 3.02 Å", "moved_from_there_Å": 0.81, "s_electrons_gained_in_r²SCAN": 0.11, "initial-state_shift_in_r²SCAN_eV": 0.25, "of_which_the_change_from_the_perfect_film_eV": 0.32, "shift_with_the_hole_eV": {"r²SCAN": -0.57, "LAK": -0.66, "HSE06": -0.7}}, {"line": "Zn 2p of atom 55", "is": "a metal with a share of the trapped electrons", "neighbours": "O at 1.96, 1.99 and 2.07 Å; nearest metal Zn at 2.43 Å", "from_the_defect_Å": 3.03, "in_the_perfect_film": "O at 1.91, 1.94, 1.99 and 1.99 Å; nearest metal Zn at 2.88 Å", "moved_from_there_Å": 0.42, "s_electrons_gained_in_r²SCAN": 0.08, "initial-state_shift_in_r²SCAN_eV": 0.18, "of_which_the_change_from_the_perfect_film_eV": 0.35, "shift_with_the_hole_eV": {"r²SCAN": -0.63, "LAK": -0.71, "HSE06": -0.75}}], "other_atoms_within_4_Å": {"columns": "the atom (and its neighbours), its distance from the defect in Å, its initial-state shift in r²SCAN, and the change in that from the perfect film, in eV", "rows": ["O 128 (Zn4) 2.38 -0.19 -0.10", "Zn 68 (4 O) 2.39 -0.03 -0.18", "Zn 35 (4 O) 2.43 -0.20 0.10", "Zn 61 (4 O) 2.44 -0.12 0.12", "O 93 (Zn4) 2.77 -0.26 -0.39", "Zn 38 (4 O) 2.81 -0.19 0.02", "Zn 34 (4 O) 3.07 -0.18 -0.25", "O 101 (Zn4) 3.07 -0.13 -0.40", "O 112 (Zn4) 3.09 -0.05 -0.01", "O 148 (GaZn3, was GaZn2) 3.15 -0.31 0.07", "O 142 (Zn4) 3.28 -0.22 -0.27", "Zn 64 (4 O) 3.35 -0.18 0.18", "O 106 (GaZn3) 3.43 0.50 0.10", "O 73 (GaZn2) 3.77 -0.18 0.04", "O 135 (Zn4) 3.79 0.03 -0.02", "O 109 (Zn4) 3.82 -0.02 0.15"]}, "initial-state_shifts_in_r²SCAN_of_the_cell's_77_O_other_than_a_hydroxyl's": {"mean_change_from_the_perfect_film_of_the_10_within_4_Å_eV": -0.08, "greatest_eV": {"here": 0.92, "at_the_same_sites_in_the_perfect_film": 0.79}, "number_over_+0.8_eV": {"here": 1, "at_the_same_sites_in_the_perfect_film": 0}}, "rough_addition_to_the_shifts_beside_the_defect_if_it_were_alone,_with_no_background_or_free_carriers,_as_a_point_charge_in_the_film's_calculated_static_permittivity_eV": -0.25, "mean_seconds_for_one_hole_on_16_vCPUs,_with_the_last_two_starting_from_r²SCAN's_orbitals": {"the start in PBEsol": 235, "r²SCAN": 251, "LAK": 321, "HSE06": 2319}, "run_times": ["r²SCAN ground state, with core levels and field gradients, in VASP, 2 runs (150 to 151 atoms): 501 to 585 s each on 16 vCPUs (AMD EPYC, Intel Xeon).", "single points with a core hole in r²SCAN, then LAK, then HSE06, in VASP, 3 runs (151 atoms): 2,704 to 3,649 s each on 16 vCPUs (AMD EPYC, Intel Xeon).", "LAK ground state, with core levels and field gradients, in VASP (151 atoms): 546 s on 16 vCPUs (Intel Xeon).", "HSE06 ground state, with core levels and field gradients, in VASP (151 atoms): 2,464 s on 16 vCPUs (AMD EPYC)."]}